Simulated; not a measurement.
{"formula": "Sr2EuCu2GaO7", "space_group": "Ima2", "property": "band gap and magnetic moments under pressure", "method": {"name": "r²SCAN, from cells of slightly less and more volume with the shape and atoms relaxed, at 0 K", "program": "dft", "known_error": "In our tests of r²SCAN on nine mostly stiff crystals without moments, the gap's dE/d ln V was on average 1.0 eV from the measured one and its dE/dP 7 meV per GPa, though a soft crystal's error per GPa can be many times that, and those tests say nothing of a magnet's slopes."}, "notes": ["The remaining notes are on the crystal's structure and ground state.", "r²SCAN puts Eu's filled 4f levels too high, which narrows the gap of a compound of divalent Eu or closes it, and its volume can be 5% too small. It also binds trivalent Eu too weakly, by about 0.6 eV for each Eu atom beyond its usual error, in our test against measurement.", "Beside the open 4f shell of trivalent Ce, Eu or Yb, the gap in r²SCAN usually opens at the 4f levels, and was 4 to 8 times too narrow in our tests on five oxides.", "r²SCAN can choose the wrong magnetic order, or give one to a crystal that really has none."], "caution": "Some of these results are doubtful; see the notes after them.", "structure": {"cell": {"a": 22.982, "b": 5.494, "c": 5.392}, "sites": [["Sr", "8c", 0.1516, 0.0158, 0], ["Eu", "4a", 0, 0, 0.0028], ["Cu", "8c", 0.0735, 0.5009, 0.0031], ["Ga", "4b", 0.25, 0.5701, 0.9616], ["O", "4b", 0.25, 0.6199, 0.6133], ["O", "8c", 0.0643, 0.2485, 0.2519], ["O", "8c", 0.067, 0.7502, 0.7536], ["O", "8c", 0.1766, 0.0436, 0.5255]], "relaxed_in": "r²SCAN", "starting_structure": "a calculated one from the Materials Project"}, "values": {"gap_slope_with_pressure_meV_per_GPa": -2.2, "gap_slope_with_log_volume_eV": 0.27, "least_direct_gap_slope_with_log_volume_eV": 0.1, "log_moment_slope_with_log_volume": 0.12, "hydrostatic_bulk_modulus_GPa": 124}, "ground_state": {"method": "r²SCAN", "program": "dft", "energy_above_hull_meV_per_atom": 0, "band_gap_eV": 0.21, "magnetic_order": "ferrimagnetic"}, "notes_on_the_results": {"notes": ["With 1% less and more volume (steps of 0.01 in ln V), and the shape and atoms relaxed, in the same magnetic order, the pressure changes by +1.28 and −1.20 GPa, which is a bulk modulus of 124 GPa. Each 1% of volume changes a by 0.44%, b by 0.29% and c by 0.26%.", "The r²SCAN gap changes by −3 meV when squeezed and by +3 meV when stretched, so dE/d ln V is 0.27 eV and dE/dP is −2.2 meV per GPa.", "The least direct gap changes by 0 meV when squeezed and by +2 meV when stretched, so its dE/d ln V is 0.10 eV and its dE/dP is −0.8 meV per GPa. The two sides differ, so that slope is rough.", "The integral of the spin density's size, which is 0.59 μB per atom, changes by −0.12% when squeezed and by +0.11% when stretched, so d ln m/d ln V is 0.12. The net moment doesn't change.", "A slope of under 1 eV in the volume is within the method's error, so even its sign is unsure.", "The remaining notes are on the crystal's structure and ground state.", "Its Eu has a moment of about 6 μB, which marks it as trivalent, or nearly so. The real trivalent ion has no moment in its ground state, since its orbital moment, which is left out here, cancels its spin. r²SCAN also puts its one empty majority-spin 4f level at or just above the Fermi level, which closes any real gap or makes it far too narrow."]}, "run_times": {"this_property": ["r²SCAN relaxation in a fixed cell, 7 runs (26 atoms, 120 k-points, spin-polarised): from 63 s (1 step) to 3.5 min (5 steps) on 16 vCPUs (AMD EPYC), summing to 17 min.", "r²SCAN single point with band energies, 3 runs (26 atoms, 120 k-points, bands at 127 k-points, spin-polarised): 1.8 to 3.0 min each on 16 vCPUs, summing to 6.7 min.", "Together these used 6.3 vCPU-hours."]}}